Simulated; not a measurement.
{"formula": "V2O5", "space_group": "C2/m", "property": "doping limits", "method": {"name": "r²SCAN+rVV10 supercells of the charged native defects, at one k-point, corrected for their size, and set against HSE06's band edges", "program": "VASP 6.6.1, with our DFT code for the band edges and the permittivity, and pydefect 0.10.1 for the correction", "known_error": "Where two crystals' limits differed by 0.75 eV or more, the one with the lower value had reached the higher measured carrier density in 26 of 26 p-type pairs, mostly against three oxides, and 36 of 47 n-type ones, and in wide gaps the limits can be too hopeful by 0.7 eV or more."}, "notes": ["The limits are from vacancies of V and O; interstitial V and O; the antisites O on V and V on O. Net charges are in brackets, with any spin. With its electrons paired, each is taken at its usual charges, or, if it has none, at growing charges of both signs, up to one that is too great for it, and beyond 4 only as far as its ions' full charges lead. Unpaired electrons are tried where one of those states has a level for them. A listed state needn't be the defect's stable one anywhere in the gap, and at a high charge may include carriers that the host traps beside it. The supercell has 70 atoms, and its images lie 10.4 Å apart. There, at one mean-value k-point, away from Γ, VASP relaxed 54 defect structures with PBEsol, and then, with r²SCAN+rVV10, each defect's best at each charge that it held. A relaxation stops, often at its first step in the second functional, once it is predicted to gain under 4 meV more in the first or 8 meV in the second, and that gain is counted. One that runs out of steps may have up to 50 meV left. The size correction (after Kumagai and Oba) uses a static permittivity of 5 to 25 by axis.", "A limit is the Fermi level at which the first of these native defects costs nothing, and says nothing of whether a dopant dissolves or is shallow.", "The remaining notes are on the crystal's structure and ground state.", "The gap in r²SCAN+rVV10 is typically 20 to 30% too narrow, by our tests."], "caution": "Some of these results are doubtful; see the notes after them.", "values": {"host_band_gap_eV": 3.14, "p_type_limit_above_valence_band_eV": 1.93, "n_type_limit_below_conduction_band_eV": -0.55, "growth_for_these_limits": "the one that needs the least gas"}, "structure": {"cell": {"a": 11.509, "b": 3.539, "c": 4.241, "beta": 90.38}, "sites": [["V", "4i", 0.1483, 0, 0.1091], ["O", "2a", 0, 0, 0], ["O", "4i", 0.1467, 0, 0.4811], ["O", "4i", 0.3186, 0, 0.9988]], "relaxed_in": "r²SCAN+rVV10", "starting_structure": "a calculated one from the Materials Project"}, "ground_state": {"method": "r²SCAN+rVV10", "program": "our DFT code", "energy_above_hull_meV_per_atom": 15, "magnetic_order": "none"}, "notes_on_the_results": {"notes": ["Aligned by the mean electrostatic potential, HSE06's valence-band top lies 0.67 eV below r²SCAN+rVV10's, and its conduction-band bottom 0.59 eV above r²SCAN+rVV10's, whose gap is 1.87 eV with the supercell's settings. HSE06 can make a gap this wide too narrow, and both limits too hopeful. In our tests the limits were up to 0.7 eV too hopeful in main-group oxides and nitrides, and the gaps fell shortest in salts, while those of titanates and a tantalate were about right. The chemical potentials are bounded by the crystal's competing phases, calculated in our DFT code with r²SCAN+rVV10 at 0 K, and by O₂ at 1000 K and 1 bar, with free energies from CODATA and the NIST-JANAF tables. Any lower form of its own formula is ignored.", "p-type limit: 1.93 eV, counted from the valence-band top into the gap. With the Fermi level there, the O vacancy (2+) costs nothing. This is with chemical potentials, counted from the elements at 0 K, of −6.04 eV for V and −1.07 eV for O, in equilibrium with solid V₃O₇ from the Materials Project. By these energies the crystal can't form from O₂ at 1000 K and 1 bar (−1.10 eV for O), so the growth that needs the least of that gas is taken, whether or not it is the best. For p-type doping it is usually the worst.", "In that growth, with the Fermi level at the valence-band top, the formation energies, in the order in which the donors would pin it, are −3.85 eV for the O vacancy (2+), −12.21 eV for V on O (7+), −7.67 eV for interstitial V (5+), −8.77 eV for V on O (6+, spin 1/2), −4.99 eV for V on O (5+) and −3.33 eV for V on O (4+, spin 1/2). Around the O vacancy (2+), one V atom nearby moves 1.0 Å away from the site, and then has 5 O at 1.71 to 1.99 Å.", "n-type limit: −0.55 eV, counted from the conduction-band bottom into the gap, and so inside the band. Only with the Fermi level there would the V vacancy (5−) cost nothing. In a gap this wide, the error in that edge leaves it open whether n-type doping is hindered. This is in the same growth.", "In that growth, with the Fermi level at the conduction-band bottom, the formation energies, in the order in which the acceptors would pin it, are 2.77 eV for the V vacancy (5−), 1.31 eV for interstitial O (2−), 3.28 eV for the V vacancy (4−, spin 1/2), 4.13 eV for O on V (2−, spin 1/2), 2.19 eV for interstitial O (−, spin 1/2) and 6.18 eV for O on V (−). For O on V (3−) there is only a rough estimate from PBEsol, by which it would pin the Fermi level later. Around the V vacancy (5−), its 4 nearest O (at first 1.58 to 1.87 Å away) move by up to 0.9 Å outwards.", "O on V (+) is left out, since it doesn't hold that charge here, and takes electrons from the valence band or from distant atoms. V on O (+), V on O (3+), O on V (5−), O on V (4−) and V on O (−) are left out, since each doesn't hold that charge here, and gives electrons to the conduction band or to distant atoms. Whether a defect holds a charge was tested only in PBEsol or r²SCAN, so a state that is left out might be held with the Fermi level between r²SCAN's band edge and HSE06's. The n-type limit lies beyond r²SCAN's own band edge, so such a state could pin the Fermi level sooner.", "The remaining notes are on the crystal's structure and ground state.", "The crystal's relaxation began in space group P-1 with 14 atoms in the primitive cell, and ended within 0.03 Å of the higher symmetry of space group C2/m.", "The crystal lies 15 meV per atom above another structure of this formula, one from our own calculations in space group P4/n."]}, "run_times": {"this_property": ["Our DFT code, r²SCAN single point, 2 runs (7 atoms): 4 s (120 k-points) and 8 s (480 k-points) on 4 vCPUs (AMD EPYC).", "Our DFT code, r²SCAN single point with band energies, 3 runs (7 atoms): from 4 s (192 k-points, bands at 4 k-points) to 7 s (120 k-points, bands at 165 k-points) on 4 vCPUs, summing to 16 s.", "Our DFT code, HSE06 single point with band energies (7 atoms, 120 k-points, bands at 3 k-points): 30 s on 16 vCPUs (AMD EPYC).", "Our DFT code, r²SCAN DFPT Γ-point phonons, permittivity and Born charges with their ground state (7 atoms, 200 k-points, further k-points of its own for the field's response): 40 s on 4 vCPUs (Intel Xeon 6975P-C).", "pydefect, finite-size charge corrections, 66 runs: 2 to 3 s each on 4 vCPUs (AMD EPYC), summing to 2.5 min.", "Its runs, timed or not, include those on the perfect crystal, and any on an element, but not those behind its hull of competing phases."]}}